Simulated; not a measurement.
{"formula": "Sb2Te", "space_group": "Cmcm", "property": "Mössbauer parameters", "of": {"nucleus": "121Sb"}, "method": {"name": "r²SCAN+rVV10", "program": "dft", "known_error": "In our tests its isomer shifts missed 16 measured ones by 0.5 mm/s on average, and its quadrupole couplings missed 83 measured ones of various elements, three of them Sb's, by 10% in the median."}, "notes": ["The parameters are for atoms at rest. Velocities are for the γ ray of 37.13 keV. The coupling is eQVzz, for the ground level's tabulated quadrupole moment Q of −543 mb (Stone, IAEA, INDC(NDS)-0833, 2021). A site's number counts its element's sites in the structure's order.", "The isomer shift is against InSb, from the density at the nucleus by a straight line that is fitted to the measured shifts of 16 sites. In our tests that line put InSb itself at +0.47 mm/s, and not at zero. How well it ranks similar crystals hasn't been tested.", "Spin–orbit coupling is left out, which can move the gradients at and beside Sb and Te. In our tests it moved some heavy elements' by next to nothing, and Bi's in Bi₂Se₃ by over half.", "Where the asymmetry is near 1, the signs and Vzz's axis say little."], "caution": "Some of these results are doubtful; see the notes after them.", "values": {"sites": {"Sb1": {"isomer_shift_mm_per_s": -2.96, "quadrupole_coupling_mm_per_s": -1.45, "Vzz_1e21_V_per_m2": 3.3, "asymmetry": 0.96, "Vzz_axis": "along b"}, "Sb2": {"isomer_shift_mm_per_s": -3.52, "quadrupole_coupling_mm_per_s": -4.84, "Vzz_1e21_V_per_m2": 11.0, "asymmetry": 0.2, "Vzz_axis": "along c (towards a neighbouring Te)"}}, "mean_isomer_shift_mm_per_s": -3.24}, "structure": {"cell": {"a": 4.396, "b": 13.398, "c": 6.166}, "sites": [["Sb", "4c", 0, 0.0095, 0.25], ["Sb", "4c", 0, 0.6616, 0.25], ["Te", "4c", 0, 0.3356, 0.25]], "relaxed_in": "r²SCAN+rVV10", "starting_structure": "a calculated one from the Alexandria database"}, "ground_state": {"method": "r²SCAN+rVV10", "program": "dft", "energy_above_hull_meV_per_atom": 84, "magnetic_order": "none"}, "notes_on_the_results": {"notes": ["At Sb1, a coarser mesh of k-points changes the quadrupole coupling by 0.15 mm/s.", "By Löwdin's projections, Sb1's valence shell holds 1.80 s and 3.15 p electrons, of which the p orbital along the axis of Vzz holds 1.03 electrons, and the two across it 1.06 each on average; Sb2's valence shell holds 1.83 s and 3.10 p electrons, of which the p orbital along the axis of Vzz holds 0.98 electrons, and the two across it 1.06 each on average. These counts move charge from anions to cations, so they compare only between sites with like neighbours, and to about 0.03 electron. In our tests an imbalance of under 0.2 electron followed the gradient poorly. In a few test crystals an s electron was worth about −19 mm/s of shift, and a p electron +1.", "The remaining notes are on the crystal's structure and ground state.", "Another structure of this formula, one from the Materials Project in space group P-3m1, whose strongest bonds, judged by their lengths, form layers, lies 80 meV per atom below the crystal."]}, "run_times": {"this_property": ["r²SCAN+rVV10 single point with electric field gradients, 2 runs (6 atoms): 10 s (1,050 k-points) and 14 s (2,240 k-points) on 16 vCPUs (AMD EPYC).", "r²SCAN+rVV10 single point (6 atoms, 480 k-points): 24 s on 4 vCPUs (AMD EPYC).", "Together these used 8.0 vCPU-minutes."]}}